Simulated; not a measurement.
{"formula": "Y6Pt2N", "space_group": "P2_1/c", "property": "relaxed structure and formation energy", "method": {"name": "r²SCAN", "program": "dft", "known_error": "On alloys and other crystals with few anions or none in our tests, it missed measured formation enthalpies by 0.05 eV per atom and volumes by 1.5% on average. Its competing phases and elements may have used any of our builds. Put on one zero, their energies agreed within 0.13 meV per atom in nine of ten, but about one magnetic run in fifty ended in another state."}, "notes": ["A learned potential took the relaxation's first steps, and DFT finished it. No distortion of lower symmetry was looked for, except any that an order of spins or orbitals brings, so the crystal may be unstable against one.", "The values with spin–orbit coupling rest on a further run, with no atom moved. All the others leave it out.", "The hull is built from a list of measured and predicted phases of these elements, in the same method. Most of those were relaxed by a learned potential and then loosely by DFT, which in a few left the potential's cell as it was.", "In our tests the cohesive energies of 22 transition metals missed by 0.4 eV per atom on average, and a compound carries its elements' errors in proportion.", "The states at the Fermi level are averaged over about 0.1 eV.", "A label such as Y1 counts that element's sites, in the structure's order.", "The formation energy is relative to hcp Y (ferromagnetic in r²SCAN, unlike the real metal; the moments lower that metal by about 40 meV per Y atom), fcc Pt and N₂ molecules.", "Our list of phases has no other structure of this formula, so none was compared."], "values": {"formation_energy_eV_per_atom": -1.08, "energy_above_hull_meV_per_atom": 24, "cohesive_energy_eV_per_atom": 5.62, "band_gap_eV": 0.0, "states_at_fermi_level_per_eV_per_atom": 1.0, "unenhanced_sommerfeld_coefficient_mJ_per_K2_per_mol_of_atoms": 2.36, "density_g_per_cm3": 7.18, "volume_Å3_per_atom": 24.09, "magnetic_order": "none", "formation_energy_with_spin_orbit_eV_per_atom": -1.078, "band_gap_with_spin_orbit_eV": 0.0, "states_at_fermi_level_with_spin_orbit_per_eV_per_atom": 0.96, "dimensions_of_bonding": 3, "is_polar": false, "nearest_neighbours_Å": {"Y–N": 2.41, "Y–Pt": 2.82}, "neighbours": {"Y1": "1 N at 2.41 Å, 2 Pt at 2.82 and 2.88 Å and 8 Y at 3.37 to 3.74 Å", "Y2": "1 N at 2.48 Å, 3 Pt (1 at 2.89, 1 at 2.99 and 1 at 3.42 Å) and 9 Y at 3.45 to 3.69 Å", "Y3": "1 N at 2.42 Å, 3 Pt (1 at 2.83, 1 at 3.01 and 1 at 3.28 Å) and 10 Y at 3.37 to 3.75 Å", "Pt": "8 Y at 2.82 to 3.42 Å", "N": "6 Y (2 at 2.41, 2 at 2.42 and 2 at 2.48 Å) [NY₆ octahedron]"}, "lowest_mixture_of_other_formulas": [{"formula": "Y3Pt", "space_group": "Pnma", "share_of_atoms": 0.444, "formation_energy_eV_per_atom": -0.756, "structure_is_from": "the Materials Project"}, {"formula": "Y2Pt", "space_group": "Pnma", "share_of_atoms": 0.333, "formation_energy_eV_per_atom": -0.998, "structure_is_from": "the Materials Project"}, {"formula": "YN", "space_group": "Fm-3m", "share_of_atoms": 0.222, "formation_energy_eV_per_atom": -1.959, "structure_is_from": "the Materials Project"}], "energy_above_that_mixture_meV_per_atom": 24}, "structure": {"cell": {"a": 6.522, "b": 6.978, "c": 11.433, "beta": 123.54}, "sites": [["Y", "4e", 0.1282, 0.0334, 0.241], ["Y", "4e", 0.2403, 0.6989, 0.0587], ["Y", "4e", 0.3589, 0.1818, 0.056], ["Pt", "4e", 0.2898, 0.088, 0.7548], ["N", "2a", 0, 0, 0]], "relaxed_in": "r²SCAN", "before_relaxation": {"source": "a calculated one from the Alexandria database", "space_group": "P2_1/c", "cell": {"a": 6.533, "b": 7.035, "c": 11.424, "beta": 123.62}, "sites": [["Y", "4e", 0.13, 0.0309, 0.2419], ["Y", "4e", 0.2363, 0.6976, 0.0569], ["Y", "4e", 0.3601, 0.1804, 0.0554], ["Pt", "4e", 0.2895, 0.0901, 0.7528], ["N", "2a", 0, 0, 0]]}}, "notes_on_the_results": {"notes": ["No lower state came from starting with parallel or opposed spins. The first, coarse run had moments, which died in the relaxation."]}, "run_times": {"relaxation_and_ground_state": ["The learned potential PET-MAD, first guess at the structure, which DFT may not use (18 atoms): 12 s on 4 vCPUs (AMD EPYC).", "r²SCAN single point (18 atoms, 24 k-points, spin-polarised): 53 s on 4 vCPUs (AMD EPYC).", "r²SCAN single point, 20 runs (18 atoms): from 11 s (72 k-points, light settings) to 31 s (72 k-points, spin-polarised, light settings) on 16 vCPUs, summing to 8.1 min.", "r²SCAN relaxation (18 atoms, 96 k-points, spin-polarised, 6 steps): 67 s on 16 vCPUs (AMD EPYC).", "r²SCAN single point with band energies (18 atoms, 96 k-points, bands at 164 k-points): 26 s on 16 vCPUs (AMD EPYC).", "r²SCAN single point with density of states (18 atoms, 54 k-points, 432-point k-mesh for the density of states): 15 s on 16 vCPUs (AMD EPYC).", "r²SCAN+SOC single point with density of states (18 atoms, 54 k-points, 432-point k-mesh for the density of states): 74 s on 16 vCPUs (AMD EPYC).", "Together these used 3.0 vCPU-hours."]}}